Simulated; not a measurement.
{"formula": "YScO3", "space_group": "Pnma", "property": "point defect", "of": {"defect": "interstitial Y"}, "method": {"name": "HSE06 supercell at one k-point, with the atoms held where r²SCAN left them after a search in PBEsol, and corrected for its size", "program": "VASP 6.6.1, with our DFT code for the band gap and the permittivities, and pydefect 0.10.1 for the correction", "known_error": "This sort of defect wasn't checked systematically, but donors' levels deeper than 0.1 eV were 0.3 eV from measured ones on average, and anion vacancies' 0.5 eV."}, "notes": ["Charges from +3 to −3 were calculated, in a supercell of 80 atoms whose images lie 10.8 Å apart. There, at one mean-value k-point, away from Γ, VASP relaxed 19 defect structures with PBEsol, and then, with r²SCAN, the best at each charge that the defect held. A relaxation stops, often at its first step in the second functional, once it is predicted to gain under 4 meV more in the first or 8 meV in the second, and that gain is counted. One that runs out of steps may have up to 50 meV left. The size correction (after Kumagai and Oba) uses a static permittivity of 21 to 34 by axis.", "Each charge's spin was chosen in PBEsol, at a k-point that splits degenerate levels, so a higher one may be the true one. Only its likeliest places were calculated, so a lower one may have been missed. Only the nearest neighbours are listed, so longer bonds may be left out.", "The remaining notes are on the crystal's structure and ground state.", "The gap in r²SCAN is typically 20 to 30% too narrow, by our tests."], "caution": "Some of these results are doubtful; see the notes after them.", "structure": {"cell": {"a": 5.712, "b": 7.911, "c": 5.421}, "sites": [["Y", "4c", 0.0631, 0.25, 0.4803], ["Sc", "4a", 0, 0, 0], ["O", "4c", 0.4433, 0.25, 0.6292], ["O", "8d", 0.1939, 0.5677, 0.691]], "relaxed_in": "r²SCAN", "starting_structure": "a calculated one from the Materials Project"}, "values": {"host_band_gap_eV": 6.33, "stable_charges": [3, 2, 1, -1, -2, -3], "transition_levels": [{"charges": "+3/+2", "above_valence_band_eV": 4.27, "below_conduction_band_eV": 2.06}, {"charges": "+2/+1", "above_valence_band_eV": 4.78, "below_conduction_band_eV": 1.55}, {"charges": "+1/-1", "above_valence_band_eV": 5.17, "below_conduction_band_eV": 1.16}, {"charges": "-1/-2", "above_valence_band_eV": 5.77, "below_conduction_band_eV": 0.56}, {"charges": "-2/-3", "above_valence_band_eV": 6.11, "below_conduction_band_eV": 0.22}]}, "ground_state": {"method": "r²SCAN", "program": "our DFT code", "energy_above_hull_meV_per_atom": 15, "magnetic_order": "none"}, "notes_on_the_results": {"notes": ["VASP then ran HSE06 on seven of the defect's structures and on the perfect cell, with the atoms held. Those are the states that were stable in r²SCAN or might become so, and the hybrid hasn't tested any other charge. The valence-band top is the perfect cell's highest level, moved by r²SCAN's step from its k-point to the true top, and the gap of 6.3 eV is HSE06's by our DFT code.", "As the Fermi level rises through the gap, the defect's charge goes from +3 to +2, then +1, then −1, then −2, then −3. (+3/+2) lies 4.27 eV above the valence-band top and 2.06 eV below the conduction-band bottom. (+2/+1) lies 4.78 eV above the valence-band top and 1.55 eV below the conduction-band bottom. (+1/−1) lies 5.17 eV above the valence-band top and 1.16 eV below the conduction-band bottom. It takes more than one electron at once (negative U), and there the charge 0 lies 0.18 eV higher. (−1/−2) lies 5.77 eV above the valence-band top and 0.56 eV below the conduction-band bottom. (−2/−3) lies 6.11 eV above the valence-band top and 0.22 eV below the conduction-band bottom.", "Counting from the valence-band top, the study from r²SCAN's energies, in the same gap, has (+3/+2) at 4.20 eV; (+2/+1) at 4.56 eV; (+1/−1) at 5.08 eV; (−1/−2) at 5.62 eV.", "At a charge of +3, it has 5 O at 2.00 to 2.44 Å, and one Y atom has moved 0.8 Å away from it. At a charge of +2, with one unpaired electron and 68% of the atoms' spin on two Y, it has 5 O at 2.09 to 2.36 Å, and one Sc atom has moved 1.0 Å away from it. At a charge of +1, it has 6 O at 2.12 to 2.57 Å, and one O atom has moved 0.9 Å away from it. At a charge of −1, it has 5 O at 2.19 to 2.61 Å and 1 Y at 2.37 Å, and one O atom has moved 1.0 Å away from it. At a charge of −2, with one unpaired electron and 67% of the atoms' spin on one Sc and one Y, it has 5 O at 2.22 to 2.59 Å, 1 Y at 2.38 Å and 1 Sc at 2.68 Å, and one O atom has moved 1.0 Å away from it.", "That near the conduction-band bottom, and at so high a charge, (−2/−3) may not lie in the gap at all, given the error of the correction for the cell's size.", "The study in r²SCAN doesn't count a charge of −3, since a carrier is too loosely held there. By that study one electron traps itself in the perfect crystal, and gains 0.47 eV. So the last electron may belong or pass to the host, and that charge may not be stable. HSE06 often makes so wide a gap too narrow, by a few tenths of an eV or, in the widest, by over 2 eV, so levels may lie further from one edge or both than is given, and one just inside the true gap may be missed."]}, "run_times": {"this_property": ["Our DFT code, r²SCAN single point (20 atoms, 36 k-points): 6 s on 4 vCPUs (AMD EPYC).", "Our DFT code, HSE06 single point with band energies (20 atoms, 24 k-points, bands at 1 k-point): 37 s on 16 vCPUs (AMD EPYC).", "Our DFT code, r²SCAN single point with band energies (20 atoms, 90 k-points, bands at 4 k-points): 14 s on 4 vCPUs (AMD EPYC).", "Our DFT code, r²SCAN DFPT Γ-point phonons, permittivity and Born charges with their ground state (20 atoms, 36 k-points, further k-points of its own for the field's response): 38 s on 16 vCPUs (AMD EPYC).", "pydefect, finite-size charge corrections, 28 runs: 2 to 4 s each on 4 vCPUs, summing to 68 s.", "Its runs, timed or not, include those on the perfect crystal, and the semilocal search for the defect's structures."]}}